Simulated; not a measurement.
{"formula": "Mg6NiRh5", "space_group": "Immm", "property": "optical response and colour of a metal", "method": {"name": "r²SCAN", "program": "dft", "known_error": "In our tests on 21 metals, its reflectance near 633 nm missed the measured one by 4 percentage points in the median, but by 19 to 28 in copper, TiN and AuAl₂, and in an earlier test by 38 in VN."}, "notes": ["The spectrum is that of independent particles, without local fields or spin–orbit coupling. The free electrons' damping isn't calculated, but taken as 0.1 eV. The transitions between bands are smeared by 0.1 eV, and their lifetimes, which would smooth peaks and dips, are left out.", "A reflectance is a flat surface's at normal incidence, and the colour is that of its mirror reflection in daylight. They and ε are means over polarisations. The film is free-standing and has that mean ε, and the sunlight is AM1.5G. The sphere is far smaller than the wavelength, and a value for a range is a mean over photon energy.", "The lowest plasmon is taken as the first energy at which ε₁ rises through zero with an ε₂ under 2, or under 5 if that zero is sharp. The strongest peak of energy loss can lie far higher. Over 8 eV ε₁ often grazes zero, so the plasmon can be many eV wide, and another zero could have counted. Its energy hasn't been tested against measurement."], "structure": {"cell": {"a": 4.346, "b": 6.174, "c": 13.042}, "sites": [["Mg", "4g", 0, 0.2507, 0], ["Mg", "8l", 0, 0.2497, 0.3332], ["Ni", "2b", 0, 0.5, 0.5], ["Rh", "2c", 0.5, 0.5, 0], ["Rh", "4i", 0, 0, 0.1637], ["Rh", "4j", 0.5, 0, 0.3333]], "relaxed_in": "r²SCAN", "starting_structure": "a calculated one from the Alexandria database"}, "values": {"unscreened_plasma_energy_of_free_electrons_eV": 6.05, "least_unscreened_plasma_energy_over_polarisations_eV": 5.77, "polarisation_of_plasmon_and_onset": "none, as they are those of the mean ε", "lowest_plasmon_eV": 15.19, "interband_onset_eV": null, "reflectance_percent": {"450 nm": 54, "550 nm": 58, "633 nm": 59, "650 nm": 60}, "permittivity_at_633_nm": {"ε1": -6.6, "ε2": 14}, "interband_ε2": {"0.5 eV": 37, "0.75 eV": 21, "1 eV": 13, "1.25 eV": 11, "1.5 eV": 14, "2 eV": 14, "3 eV": 8.1, "5 eV": 6.2}, "plasmonic_quality_−ε1/ε2_at_633_nm": 0.46, "colour_CIELAB": {"L*": 81, "a*": 0, "b*": 3, "C*": 3}, "sunlight_absorbed_by_an_opaque_piece_percent": 33, "daylight_through_a_10_nm_film_percent": 31, "width_of_hyperbolic_range_eV": 0.0, "absorption_of_a_small_sphere_in_water_um2_per_um3": {"400 to 700 nm": 24, "700 to 1350 nm": 6.4}, "mean_interband_ε2_from_800_to_2500_nm": 17}, "ground_state": {"method": "r²SCAN", "program": "dft", "energy_above_hull_meV_per_atom": 6, "magnetic_order": "none"}, "notes_on_the_results": {"notes": ["The free electrons' plasma energy is 6.05 eV (6.1 along a, 6.3 along b and 5.8 along c). The mean ε₁ first rises through zero at 4.33 eV, but with an ε₂ of 5.5 that is too damped to count as a plasmon. The lowest zero that is sharp, or has little loss, is the plasmon at 15.19 eV.", "Up to 8 eV, the mean ε₂ of the transitions between bands has local peaks of 15 at 1.7 eV and 6.8 at 4.7 eV. It is already over 1 at 0.3 eV, the lowest energy that is looked at, so no onset is given. A clear window, in which it stays under 1 just above the plasmon, is looked for only where the plasmon lies under 5 eV.", "Between 0.5 and 5 eV, a small sphere of it in water absorbs with its most prominent peak at 4.15 eV, where its cross-section for each volume is 68 μm² per μm³ and ε is −1.0 + 5.2i for the polarisation that absorbs most. By 5 eV that cross-section has risen further, to 83. The sphere's plasmon needs ε₁ near −3.5 and a small ε₂.", "From 4.29 eV to 4.43 eV, ε₁ is negative for one polarisation and positive for another, and that is the widest of several such stretches. But to count as hyperbolic it has to be larger in size than ε₂ in both, and no such range is 0.05 eV wide. Within that stretch it comes nearest at 4.35 eV, where ε is 0.45 + 5.6i along a, −0.51 + 5.4i along b and 0.44 + 5.7i along c."]}, "run_times": {"this_property": ["r²SCAN single point with independent-particle optics (12 atoms, 360 k-points, 180-point k-mesh for the optics, 168 bands, k·p interpolation between the k-points): 2.9 min on 4 vCPUs (AMD EPYC)."]}}